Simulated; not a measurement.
{"formula": "ZnGa3", "space_group": "Pm-3m", "property": "electric field gradients and quadrupole couplings", "method": {"name": "r²SCAN", "program": "our DFT code", "known_error": "In our tests on 74 crystals, 83 quadrupole couplings of various elements lay typically 10% from the measured ones, and within 25% four times in five, though small ones can be far off."}, "notes": ["The gradients are for atoms at rest. Vzz is the tensor's principal value of largest size. A coupling is the size of eQVzz/h, for the isotope's tabulated quadrupole moment Q (Stone, IAEA, INDC(NDS)-0833, 2021)."], "caution": "Some of these results are doubtful; see the notes after them.", "structure": {"cell": {"a": 4.072}, "sites": [["Zn", "1a", 0, 0, 0], ["Ga", "3c", 0, 0.5, 0.5]], "relaxed_in": "r²SCAN", "starting_structure": "a calculated one from the Alexandria database"}, "values": {"sites": {"Zn": {"Vzz_1e21_V_per_m2": 0.0}, "Ga": {"Vzz_1e21_V_per_m2": 0.26, "asymmetry": 0.0, "Vzz_axis": "along ⟨100⟩", "isotope": "69Ga", "quadrupole_coupling_size_MHz": 1.08, "highest_NQR_line_MHz": 0.54}}}, "ground_state": {"method": "r²SCAN", "program": "our DFT code", "energy_above_hull_meV_per_atom": 129, "magnetic_order": "none"}, "notes_on_the_results": {"notes": ["At Ga, a coarser mesh of k-points changes the gradient by 8%.", "Among the atoms of Ga, Vzz lies along 3 different directions.", "By Löwdin's projections, Ga's p orbital along the axis of Vzz holds 0.62 electrons, and the two across it 0.74 each on average. These counts move charge from anions to cations, so they compare only between sites with like neighbours, and to about 0.03 electron. In our tests an imbalance of under 0.2 electron followed the gradient poorly.", "The remaining notes are on the crystal's structure and ground state.", "Only estimates put some other structures of this formula higher, so one may still be lower. They rest on stored DFT results in ABINIT's r²SCAN, shifted by a fit to the scale of our DFT code's r²SCAN. Only the shift depends on structures that a learned potential relaxed."]}, "run_times": {"this_property": ["Our DFT code, r²SCAN single point with electric field gradients, 2 runs (4 atoms): 17 s (5,488 k-points) and 35 s (16,384 k-points) on 4 vCPUs (Intel Xeon).", "Our DFT code, r²SCAN single point (4 atoms, 3,456 k-points): 14 s on 4 vCPUs (Intel Xeon).", "Together these used 4.4 vCPU-minutes."]}}